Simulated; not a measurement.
{"material": "amorphous SiO₂/largely crystalline HfO₂ with an oxide layer of 50% Ba and 50% Li", "family": "dipole layers between amorphous silica and largely crystalline hafnia", "design": {"dopant": "Li", "codopant": "Ba", "share": 50}, "added_cations_1e14_per_cm2": {"Ba": 3.63, "Li": 3.63}, "method": "Learned potentials made this structure. NEP89 quenched the two films, and PET-MAD relaxed them, and then, with every mass set to 25 u, melted the middle of the stack at 5000 K, held it at 3200 K for 4.5 ps, cooled it to 1400 K in 9 ps and then to 100 K, and relaxed it. r²SCAN at 500 eV (PAW, Γ point, dipole correction) then relaxed it for up to 12 steps, towards 0.12 eV/Å. Atoms tagged 0 stayed where the potentials put them, and those tagged 2 moved as one body. The undoped stacks' and crystalline oxides' values were calculated beforehand in the DFT code, with the same PAW files. A threshold shift is the vacuum step of a blank, which is the same stack with a layer of HfO₂, less this stack's.", "check_against_measurements": "This method missed its check: for six elements, differences between mean shifts were 0.32 V off, where 0.25 was allowed and predicting no change gives 0.44. That supports a large change's direction, and not its size. The other quantities are unchecked. No measured shift was compared for Ba. No measured shift was compared for Li.", "limits": "There is no silicon channel, gate metal or fixed charge, and the layer was put at the interface by hand. The potentials have no explicit long-range electrostatics. PET-MAD's energies favour large dipoles more than r²SCAN's do, so it probably exaggerates differences between layers. The slab's free faces can set its gap. The melt's height is fixed by an assumed volume for each oxide, which the added thickness mostly repeats.", "note": "This is one small glass. Its step scatters from glass to glass by 0.6 to 1.2 V, depending on the layer, so only the mean of many is a prediction. A state's shares are as the DFT code divides it among the atoms, and another division would give other shares.", "zero_of_the_shifts": "The blank only adds HfO₂ to HfO₂, which should shift nothing, yet its vacuum step lies 0.26 ± 0.05 V from that of the stack with no layer, for an unknown cause. So the zero of these shifts is unsure by about that much, and those from the blank were mostly more negative than the measured ones.", "threshold_shift_of_all_cells_V": {"mean": -1.158, "standard_error": 0.077, "cells": 126, "mean_from_the_stack_with_no_layer": -0.893}, "r2SCAN": {"vacuum_step_hafnia_less_silica_eV": -0.317, "slab_gap_eV": 4.018, "highest_filled_state_shares": {"O": 0.95, "Si": 0.0, "Hf": 0.05, "Li": 0.01, "Ba": 0.0}, "lowest_empty_state_shares": {"O": 0.62, "Si": 0.14, "Hf": 0.04, "Li": 0.05, "Ba": 0.16}, "threshold_shift_V": -1.301, "largest_force_left_eV_per_angstrom": 0.087, "dopants": {"Ba": {"effective_coordination_number": 5.48, "oxygen_bond_angstrom": 2.724, "share_of_its_oxygens_on_Si": 0.55, "share_of_its_oxygens_on_Hf": 0.65}, "Li": {"effective_coordination_number": 2.92, "oxygen_bond_angstrom": 1.905, "share_of_its_oxygens_on_Si": 0.38, "share_of_its_oxygens_on_Hf": 0.62}}, "Si_O_Si_bridges": 43, "oxygens_on_one_Si": 10, "O_O_bonds": 0}, "structure_from_the_learned_potentials": {"cell_angstrom": [10.5, 10.5, 29.0], "elements": "O O O O Si O Si O O O O O Si O O Si Si Si O Si Si O O O Si O Si O O Si O O O Si O O O O O Si Si O O Si O O O O O Si Si O O O O O O Si Si O Si O O O Si Si O O Si O O Si O O Hf Hf O O O O O O O O O Hf Hf O Hf O Hf Hf Hf Hf O O Hf O Hf O O O O O O O O Hf Hf O Hf Hf Hf O O O Hf O O O O O O Hf O Hf O O O O O O Hf Hf O O O Hf O O O O Hf Hf O O O O Li Li Li Li Ba Ba O Ba O Ba", "tags": "10110000110111101011100100001110110111110001000101110100000011100101001011211212112221121211122221221211121222221122222121121111121221211112221211111111111111", "positions_angstrom": [[3.779, 8.062, 10.639], [8.443, 6.073, 8.032], [6.258, 5.064, 12.584], [5.089, 9.931, 12.09], [9.724, 2.888, 8.513], [2.887, 0.908, 8.218], [4.263, 3.494, 7.186], [10.034, 6.24, 6.022], [0.834, 9.043, 10.359], [2.522, 9.318, 12.487], [4.219, 4.968, 6.519], [10.2, 6.415, 10.363], [3.409, 1.861, 9.52], [7.208, 7.435, 11.937], [0.761, 4.306, 11.675], [7.697, 0.242, 6.043], [1.146, 2.689, 11.812], [8.454, 5.959, 6.399], [4.589, 2.013, 16.14], [1.059, 5.816, 11.114], [6.648, 6.095, 11.328], [3.634, 6.554, 8.381], [2.22, 6.694, 6.216], [7.302, 1.021, 11.482], [1.938, 1.7, 7.132], [7.77, 4.581, 5.809], [6.352, 8.117, 6.303], [4.83, 7.526, 6.158], [7.78, 5.341, 10.399], [5.909, 0.286, 10.943], [5.913, 2.801, 13.873], [3.028, 2.708, 6.43], [8.904, 8.871, 9.31], [9.061, 5.618, 9.472], [8.655, 2.882, 7.326], [8.902, 2.104, 9.703], [4.428, 7.555, 13.274], [5.265, 6.002, 10.434], [2.206, 2.179, 10.618], [8.629, 2.029, 11.302], [7.491, 9.409, 8.686], [9.236, 10.458, 5.6], [0.541, 7.594, 8.117], [1.072, 8.662, 11.963], [6.641, 9.567, 5.571], [3.904, 3.24, 8.778], [10.012, 4.357, 9.148], [6.463, 9.774, 9.855], [6.643, 8.289, 7.886], [3.829, 6.578, 9.972], [7.033, 3.82, 13.31], [1.291, 7.015, 12.201], [7.672, 0.173, 7.677], [6.521, 10.164, 15.235], [0.144, 10.117, 7.884], [0.609, 8.67, 5.716], [5.844, 3.1, 7.015], [0.024, 8.908, 8.965], [0.727, 7.261, 6.517], [7.322, 1.73, 5.491], [7.891, 10.452, 15.99], [10.196, 1.841, 11.817], [2.519, 5.697, 10.417], [1.306, 0.767, 5.959], [0.179, 10.134, 6.254], [4.026, 8.606, 12.166], [0.671, 2.4, 7.932], [7.564, 0.042, 17.664], [3.73, 6.478, 6.783], [7.495, 7.1, 5.757], [4.721, 1.265, 10.333], [7.357, 3.101, 6.397], [7.705, 7.212, 17.723], [3.312, 9.441, 16.197], [7.397, 7.116, 23.081], [3.717, 5.422, 18.222], [10.382, 7.363, 17.714], [8.545, 1.867, 23.509], [4.972, 5.422, 19.845], [8.871, 3.618, 21.696], [5.1, 3.81, 17.905], [7.514, 8.9, 19.63], [3.295, 5.363, 23.506], [0.897, 3.614, 21.503], [0.858, 8.866, 23.461], [0.929, 0.106, 19.452], [1.016, 3.665, 19.243], [8.546, 8.865, 23.509], [6.523, 3.649, 19.394], [6.146, 3.619, 21.496], [3.893, 2.089, 18.07], [8.93, 1.855, 18.053], [1.076, 7.074, 19.3], [7.397, 3.617, 23.082], [3.301, 8.87, 23.505], [6.105, 8.868, 23.45], [4.737, 8.869, 21.976], [10.282, 3.334, 17.648], [9.989, 8.867, 21.987], [3.3, 1.867, 23.505], [10.178, 0.097, 17.911], [3.616, 3.617, 21.688], [5.116, 5.161, 15.518], [2.571, 3.733, 17.772], [10.216, 8.799, 19.872], [3.621, 7.117, 21.696], [8.713, 1.358, 15.864], [4.736, 1.869, 21.975], [7.4, 0.116, 23.082], [0.856, 1.868, 23.464], [9.988, 1.868, 21.988], [2.15, 3.615, 23.086], [6.3, 0.061, 19.417], [2.195, 1.595, 19.043], [8.869, 7.12, 21.691], [6.1, 5.368, 23.453], [2.15, 7.117, 23.086], [6.147, 7.115, 21.494], [0.899, 7.12, 21.502], [7.505, 5.331, 19.54], [3.62, 0.12, 21.689], [5.045, 7.124, 17.809], [4.993, 1.974, 19.805], [2.155, 0.116, 23.087], [8.859, 9.126, 15.979], [6.441, 7.083, 19.346], [2.289, 5.379, 19.632], [10.326, 5.354, 19.739], [7.545, 1.812, 19.576], [0.852, 5.371, 23.454], [7.758, 4.281, 14.693], [8.543, 5.37, 23.505], [4.734, 5.366, 21.978], [6.027, 3.522, 15.938], [6.104, 1.87, 23.449], [2.178, 9.026, 19.208], [2.508, 7.004, 17.69], [3.751, 8.731, 17.985], [4.991, 8.831, 19.831], [8.873, 0.117, 21.696], [0.899, 0.116, 21.506], [6.148, 0.116, 21.496], [8.943, 8.748, 18.125], [9.984, 5.37, 21.981], [1.751, 2.495, 13.273], [10.235, 1.925, 19.84], [8.158, 3.256, 12.263], [7.479, 3.271, 17.465], [5.002, 0.082, 16.211], [4.614, 5.716, 13.699], [8.72, 8.447, 12.025], [8.951, 5.66, 18.383], [10.181, 3.211, 14.972], [3.857, 1.217, 13.791], [4.771, 0.128, 18.051], [6.558, 7.424, 15.214], [10.35, 9.048, 12.886], [0.985, 8.434, 15.463]]}, "structure_after_r2SCAN": {"cell_angstrom": [10.5, 10.5, 29.0], "elements": "O O O O Si O Si O O O O O Si O O Si Si Si O Si Si O O O Si O Si O O Si O O O Si O O O O O Si Si O O Si O O O O O Si Si O O O O O O Si Si O Si O O O Si Si O O Si O O Si O O Hf Hf O O O O O O O O O Hf Hf O Hf O Hf Hf Hf Hf O O Hf O Hf O O O O O O O O Hf Hf O Hf Hf Hf O O O Hf O O O O O O Hf O Hf O O O O O O Hf Hf O O O Hf O O O O Hf Hf O O O O Li Li Li Li Ba Ba O Ba O Ba", "tags": "10110000110111101011100100001110110111110001000101110100000011100101001011211212112221121211122221221211121222221122222121121111121221211112221211111111111111", "positions_angstrom": [[3.743, 8.164, 10.529], [8.443, 6.073, 8.032], [6.221, 5.201, 12.441], [5.079, 9.955, 12.03], [9.724, 2.888, 8.513], [2.887, 0.908, 8.218], [4.263, 3.494, 7.186], [10.034, 6.24, 6.022], [0.862, 9.071, 10.32], [2.506, 9.378, 12.414], [4.219, 4.968, 6.519], [10.264, 6.434, 10.316], [3.405, 1.866, 9.517], [7.203, 7.594, 11.835], [0.787, 4.348, 11.673], [7.697, 0.242, 6.043], [1.142, 2.718, 11.8], [8.454, 5.959, 6.399], [4.486, 2.252, 15.912], [1.094, 5.857, 11.123], [6.666, 6.24, 11.243], [3.634, 6.554, 8.381], [2.22, 6.694, 6.216], [7.308, 1.045, 11.473], [1.938, 1.7, 7.132], [7.77, 4.581, 5.809], [6.352, 8.117, 6.303], [4.83, 7.526, 6.158], [7.821, 5.44, 10.393], [5.918, 0.322, 10.923], [5.848, 2.96, 13.684], [3.028, 2.708, 6.43], [8.904, 8.869, 9.304], [9.1, 5.646, 9.462], [8.655, 2.882, 7.326], [8.897, 2.091, 9.676], [4.395, 7.576, 13.113], [5.321, 6.142, 10.31], [2.21, 2.196, 10.614], [8.616, 2.069, 11.276], [7.491, 9.409, 8.686], [9.236, 10.458, 5.6], [0.541, 7.594, 8.117], [1.059, 8.71, 11.924], [6.641, 9.567, 5.571], [3.904, 3.24, 8.778], [10.012, 4.357, 9.148], [6.47, 9.812, 9.835], [6.643, 8.289, 7.886], [3.842, 6.65, 9.952], [6.989, 3.958, 13.155], [1.26, 7.073, 12.202], [7.672, 0.173, 7.677], [6.366, 10.46, 14.902], [0.144, 10.117, 7.884], [0.609, 8.67, 5.716], [5.844, 3.1, 7.015], [0.024, 8.908, 8.965], [0.727, 7.261, 6.517], [7.322, 1.73, 5.491], [7.738, 10.738, 15.662], [10.18, 1.904, 11.788], [2.579, 5.744, 10.476], [1.306, 0.767, 5.959], [0.179, 10.134, 6.254], [3.993, 8.673, 12.064], [0.671, 2.4, 7.932], [7.399, 0.338, 17.332], [3.73, 6.478, 6.783], [7.495, 7.1, 5.757], [4.731, 1.292, 10.304], [7.357, 3.101, 6.397], [7.567, 7.468, 17.435], [3.252, 9.77, 15.89], [7.222, 7.408, 22.758], [3.571, 5.709, 17.868], [10.224, 7.646, 17.392], [8.37, 2.158, 23.186], [4.794, 5.736, 19.514], [8.696, 3.909, 21.373], [4.956, 4.077, 17.636], [7.348, 9.192, 19.309], [3.12, 5.654, 23.183], [0.722, 3.905, 21.18], [0.683, 9.157, 23.138], [0.766, 0.395, 19.135], [0.864, 3.959, 18.926], [8.371, 9.156, 23.186], [6.379, 3.926, 19.113], [5.971, 3.91, 21.173], [3.736, 2.373, 17.803], [8.782, 2.125, 17.756], [0.914, 7.358, 18.975], [7.222, 3.908, 22.759], [3.126, 9.161, 23.182], [5.93, 9.159, 23.127], [4.562, 9.16, 21.652], [10.136, 3.607, 17.34], [9.814, 9.158, 21.664], [3.125, 2.158, 23.182], [10.046, 0.367, 17.56], [3.441, 3.908, 21.365], [4.954, 5.369, 15.304], [2.421, 4.013, 17.443], [10.046, 9.095, 19.542], [3.446, 7.409, 21.373], [8.573, 1.635, 15.538], [4.561, 2.16, 21.652], [7.225, 0.407, 22.759], [0.681, 2.16, 23.14], [9.813, 2.159, 21.665], [1.975, 3.907, 22.762], [6.156, 0.35, 19.12], [2.028, 1.889, 18.745], [8.694, 7.411, 21.367], [5.925, 5.659, 23.13], [1.975, 7.408, 22.763], [5.972, 7.407, 21.171], [0.724, 7.411, 21.179], [7.337, 5.615, 19.258], [3.445, 0.411, 21.366], [4.911, 7.414, 17.461], [4.835, 2.269, 19.515], [1.98, 0.408, 22.764], [8.673, 9.393, 15.669], [6.272, 7.359, 19.04], [2.129, 5.672, 19.276], [10.163, 5.643, 19.408], [7.398, 2.07, 19.283], [0.677, 5.662, 23.131], [7.675, 4.495, 14.519], [8.368, 5.661, 23.182], [4.559, 5.658, 21.654], [5.906, 3.754, 15.714], [5.929, 2.161, 23.126], [2.007, 9.327, 18.842], [2.357, 7.309, 17.353], [3.622, 9.011, 17.686], [4.818, 9.09, 19.51], [8.698, 0.408, 21.373], [0.724, 0.407, 21.183], [5.973, 0.407, 21.173], [8.772, 9.023, 17.815], [9.809, 5.661, 21.658], [1.71, 2.513, 13.265], [10.064, 2.201, 19.51], [8.129, 3.347, 12.147], [7.354, 3.55, 17.21], [4.944, 0.357, 16.024], [4.516, 5.766, 13.52], [8.668, 8.639, 12.032], [8.774, 5.933, 18.074], [10.125, 3.514, 14.762], [3.843, 1.238, 13.689], [4.607, 0.413, 17.807], [6.422, 7.627, 14.981], [10.332, 9.172, 12.799], [0.861, 8.845, 15.333]]}, "run_times": ["melt and quench of 2 cells with the learned potential PET-MAD, 64 runs (158 atoms): 1,966 to 4,964 s each on 4 vCPUs (AMD EPYC, Intel Xeon).", "r²SCAN relaxation, 126 runs (158 atoms): 101 to 1,729 s each on 16 vCPUs (AMD EPYC, Intel Xeon).", "HSE06 single point, 4 runs (158 atoms): 410 to 620 s each on 16 vCPUs (AMD EPYC)."]}